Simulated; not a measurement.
{"formula": "TaSi2", "space_group": "P6_422", "property": "relaxed structure and ground state", "method": {"name": "LDA", "program": "dft", "in_general": "The crystal is relaxed with density functional theory in a plane-wave PAW code, using LDA, the local density approximation, with spin. DFT starts from a learned potential's guess (PET-MAD or PET-OMat) where that lies near the starting structure, and from the starting structure too where the guess goes far. A few collinear magnetic orders are tried wherever a moment survives, and the relaxation keeps the starting symmetry unless such an order lowers it. All this is at 0 K, for perfectly ordered crystals, without zero-point energy, spin–orbit coupling, a Hubbard U or long-range dispersion forces.", "caveats": ["Its PAW files were made for PBE, and in tests two programs' LDA formation energies typically differed by 0.01 eV per atom, and by 0.02 in oxides."]}, "structure": {"cell": {"a": 4.732, "c": 6.517}, "sites": [["Ta", "3c", 0.5, 0, 0], ["Si", "6i", 0.1594, 0.3188, 0]], "relaxed_in": "LDA", "starting_structure": "a measured one from the Crystallography Open Database", "before_relaxation": {"space_group": "P6_422", "cell": {"a": 4.784, "c": 6.57}, "sites": [["Ta", "3c", 0.5, 0, 0], ["Si", "6i", 0.159, 0.318, 0]]}}, "values": {"volume_Å3_per_atom": 14.04, "density_g_per_cm3": 9.35, "formation_energy_eV_per_atom": -0.569, "band_gap_eV": 0.0, "magnetic_order": "none"}, "measured": ["Measured at an unlisted temperature: a = 4.784 Å and c = 6.570 Å (Materials Research Society Symposia Proceedings 646 N4.3.1, 2001; COD 1532207). The relaxed volume is 3.0% smaller. In the measured cell, the relaxed fractional coordinates put every atom within 0.01 Å of its measured place."], "notes_on_the_results": {"notes": ["Relaxed TaSi₂: space group P6_422, 9 atoms in the primitive cell, 14.04 Å³ per atom, 9.35 g/cm³", "Neighbours: Ta has 10 Si (4 at 2.58, 4 at 2.70 and 2 at 2.79 Å) and 4 Ta at 3.21 Å. Si has 5 Si (2 at 2.53, 1 at 2.61 and 2 at 2.79 Å) and 5 Ta (2 at 2.58, 2 at 2.70 and 1 at 2.79 Å).", "Formation energy: −0.569 eV per atom, from bcc Ta (space group Im-3m) and Si (space group Fd-3m).", "Magnetism: no moments. No lower state came from starting with parallel spins.", "Band gap (LDA): none, so it is a metal. The density of states at the Fermi level, averaged over about 0.1 eV, is 0.35 per eV per atom."]}, "run_times": {"this_calculation": ["LDA single point, 5 runs (9 atoms): from 5 s (100 k-points, spin-polarised) to 8 s (968 k-points) on 4 vCPUs (AMD EPYC), summing to 31 s.", "LDA relaxation (9 atoms, 384 k-points, 6 steps): 8 s on 4 vCPUs (AMD EPYC).", "LDA single point with band energies (9 atoms, 486 k-points, bands at 152 k-points): 13 s on 4 vCPUs (AMD EPYC).", "Together these used 3.5 vCPU-minutes."]}}